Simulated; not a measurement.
{"material": "amorphous Ni₅₄Ti₂₇Mo₁₉", "nominal_atomic_percent": {"Mo": 19.0, "Ni": 54.0, "Ti": 27.0}, "how_its_cells_were_made": "The learned potential PET-MAD-S 1.6 cooled 6 melts of about 100 atoms (starting temperature 1700 to 2000 K) at 13 to 15 K/ps, with its pressure corrected to DFT's, to 45% of their starting temperature, and then to 300 K in a few ps. VASP, in r²SCAN at one k-point, without spin, then relaxed each glass's atoms and volume at 0 K. So fast a quench leaves more disorder than a real glass has, and the composition may really crystallise or unmix.", "cell": "Number 4 of 6. One cell's values scatter about the glass's.", "atoms_in_the_cell": {"Mo": 19, "Ni": 54, "Ti": 27}, "structure": {"method": "A learned potential's quench, relaxed in r²SCAN by VASP.", "cubic_cell_side_angstrom": 10.936, "positions_angstrom": {"Mo": [[9.57, 3.21, 1.47], [5.29, 6.26, 1.95], [3.97, 9.71, 10.77], [5.96, 10.34, 5.08], [9.61, 5.19, 3.16], [4.62, 10.83, 2.08], [10.76, 7.78, 1.69], [6.84, 1.82, 1.52], [10.65, 6.43, 9.46], [6.23, 8.3, 0.89], [10.31, 8.86, 9.95], [3.99, 7.03, 10.58], [7.17, 5.81, 3.79], [5.46, 1.55, 3.85], [2.46, 6.64, 8.11], [2.37, 5.59, 5.71], [1.7, 8.01, 10.53], [10.76, 3.81, 10.13], [0.7, 6.61, 3.85]], "Ni": [[9.92, 2.75, 4.25], [0.34, 5.3, 1.21], [3.98, 10.01, 6.61], [3.48, 0.86, 5.24], [8.3, 10.04, 9.29], [9.89, 9.9, 2.71], [9.88, 2.03, 6.53], [8.46, 4.96, 9.88], [1.49, 10.63, 4.66], [4.83, 5.58, 4.69], [3.23, 7.21, 3.94], [0.53, 10.22, 0.77], [0.84, 3.77, 3.35], [8.88, 6.06, 7.58], [9.04, 6.87, 5.26], [3.37, 8.86, 8.56], [1.97, 0.09, 7.1], [10.12, 0.33, 4.76], [4.18, 4.94, 9.28], [6.21, 3.62, 5.48], [4.86, 1.3, 10.66], [6.66, 6.06, 6.25], [6.58, 0.84, 8.81], [2.5, 0.72, 0.85], [2.06, 8.42, 5.9], [3.56, 4.67, 0.84], [4.1, 2.43, 1.6], [2.31, 6.64, 1.68], [2.59, 1.75, 3.26], [5.22, 2.79, 8.69], [7.89, 10.71, 7.04], [10.88, 4.58, 5.57], [10.84, 8.81, 4.74], [5.32, 6.98, 8.37], [8.89, 1.18, 2.85], [9.57, 3.79, 8.02], [9.4, 1.27, 8.87], [7.03, 8.26, 6.64], [0.68, 1.94, 8.29], [8.59, 9.04, 0.77], [3.69, 9.55, 4.27], [8.45, 7.81, 2.94], [7.72, 3.27, 3.46], [3.89, 8.4, 1.98], [7.42, 4.53, 1.36], [3.73, 3.24, 5.0], [6.34, 6.04, 10.48], [7.57, 2.47, 7.4], [9.34, 8.51, 7.41], [1.92, 5.22, 10.23], [2.97, 2.35, 7.28], [0.96, 8.78, 8.08], [3.98, 0.43, 8.67], [0.38, 1.57, 10.78]], "Ti": [[1.22, 4.26, 7.81], [5.56, 3.76, 0.01], [4.43, 7.66, 6.19], [8.53, 9.3, 5.0], [7.88, 2.59, 10.08], [1.68, 3.14, 1.23], [8.74, 6.45, 0.78], [8.5, 4.28, 5.79], [1.23, 2.19, 5.47], [0.42, 1.03, 2.64], [10.56, 10.61, 7.03], [5.78, 9.57, 8.17], [1.75, 9.19, 2.67], [5.32, 1.5, 6.69], [7.35, 10.29, 2.67], [2.9, 4.81, 3.2], [7.74, 7.55, 9.16], [4.31, 4.59, 6.94], [5.44, 3.86, 2.93], [6.57, 10.61, 10.87], [2.92, 2.71, 9.72], [0.12, 6.94, 6.63], [9.29, 0.46, 0.49], [5.82, 8.17, 3.75], [1.59, 10.82, 9.5], [6.77, 4.72, 8.24], [7.89, 1.4, 5.15]]}}, "density": {"method": "The volume that VASP's r²SCAN gave after the learned potential's quench.", "known_error": "Against 31 measured amorphous metals it was 3% high on average, and its root-mean-square error in a change was 9%.", "g_per_cm3": 7.98}, "resistivity": {"method": "Calculated by the Kubo–Greenwood formula, in r²SCAN without spin, by our plane-wave PAW DFT code, at 500 eV on a shifted 3×3×3 mesh. The formula's delta function is broadened to a half-width of 0.1 eV at 1/e of its height. The conductivity is averaged over the axes. The structure is VASP's relaxed one, with no thermal motion, so the temperature enters only by the Fermi function. Spin–orbit coupling, localisation beyond the cell, and a real sample's impurities, voids and surfaces are left out.", "known_error": "It narrowly missed our bar on 93 measured amorphous metals with under 40% of Mn, Fe and Co. It was about 10% low on average, and the root-mean-square error of the logarithm was 26% (32% among films), against 53% for one constant. By a split made afterwards, the 71 that are based on transition metals give 21% against 28%, with 83% of clearly different pairs in the right order, where our bar is 85%. All ten that measure over 300 µΩ cm came out at 0.4 to 0.7 of that. Only one of the 93 held nitrogen, and none was a boride or phosphide of an early transition metal.", "at_300_k_microohm_cm": 154.0, "at_other_broadenings_microohm_cm": {"0.05 eV": 149.0, "0.2 eV": 154.0, "0.4 eV": 148.0}, "notes_on_the_results": {"cautions": ["Among the checked alloys that were calculated at 100 to 200 µΩ cm, one constant did as well as this method (22%), so a small difference from another such alloy may not be real."]}}, "density_of_states": {"method": "Our sums over the same levels, in r²SCAN without spin, by our plane-wave PAW DFT code, each broadened by exp(−x²/s²) with s = 0.15 eV, and counting both spins.", "known_error": "It wasn't checked against measurements. A measured Sommerfeld coefficient is larger than the bare one, by the electrons' coupling to vibrations and spins.", "at_the_fermi_level_per_ev_and_atom": 0.83}, "run_times": ["r²SCAN ground state and Kubo–Greenwood sums in our DFT code (100 atoms): 277 s on 16 vCPUs (AMD EPYC)."]}